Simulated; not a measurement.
{"formula": "Ba5Al3F19", "space_group": "I4/m", "property": "infrared spectrum", "method": {"name": "r²SCAN, from the harmonic vibrations at Γ and the Born charges", "program": "dft", "known_error": "In our tests of r²SCAN on 200 measured infrared and Raman lines of 41 crystals, half of the frequencies were within 1.6% and nine in ten within 7%, soft ones worst, but no intensity was compared with a measurement."}, "notes": ["By symmetry, the optical modes are 22Ag + 22Bg + 17Eg, seen in Raman spectra alone; 18Au + 24Eu, seen in infrared spectra alone; and 15Bu, seen in neither.", "Only a few kinds of bond are examined in naming a mode's motion, so it may also stretch others.", "An imaginary frequency means that in r²SCAN the crystal would distort along that vibration.", "The lines are at their harmonic, transverse frequencies, and a negative one is imaginary. Stability away from Γ wasn't calculated. Intensities are areas, averaged over directions and for a mole of the formula as it's written. A relative one has the largest as 100, and is null where symmetry forbids the line. Brackets give the direction of the field that is absorbed. Only the main shares of the kinetic energy are given.", "The remaining notes are on the crystal's structure and ground state.", "The gap of a halide in r²SCAN is typically 25 to 35% too narrow, by our tests."], "values": {"infrared_active_lines": 42, "strongest_line_cm-1": null, "as_calculated_for_the_unstable_structure": {"strongest_line_cm-1": 580, "its_intensity_km_per_mol": 1663, "total_intensity_km_per_mol": 7674, "highest_polar_longitudinal_frequency_cm-1": 701, "lines": [{"frequency_cm-1": -44, "symmetry": "Eg", "relative_intensity": null, "raman_active": true, "kinetic_energy": "F 70%, Ba 30%"}, {"frequency_cm-1": 32, "symmetry": "Ag", "relative_intensity": null, "raman_active": true, "kinetic_energy": "Ba 77%, F 23%"}, {"frequency_cm-1": 39, "symmetry": "Eu (⊥ c)", "relative_intensity": 1, "raman_active": false, "kinetic_energy": "Ba 69%, F 30%"}, {"frequency_cm-1": 50, "symmetry": "Bu", "relative_intensity": null, "raman_active": false, "kinetic_energy": "F 62%, Ba 35%"}, {"frequency_cm-1": 52, "symmetry": "Au (∥ c)", "relative_intensity": 1, "raman_active": false, "kinetic_energy": "F 60%, Ba 40%"}, {"frequency_cm-1": 53, "symmetry": "Eu (⊥ c)", "relative_intensity": 2, "raman_active": false, "kinetic_energy": "F 78%, Ba 20%"}, {"frequency_cm-1": 63, "symmetry": "Eg", "relative_intensity": null, "raman_active": true, "kinetic_energy": "Ba 75%, F 21%"}, {"frequency_cm-1": 66, "symmetry": "Bg", "relative_intensity": null, "raman_active": true, "kinetic_energy": "Ba 82%"}, {"frequency_cm-1": 74, "symmetry": "Au (∥ c)", "relative_intensity": 0, "raman_active": false, "kinetic_energy": "F 73%, Ba 17%"}, {"frequency_cm-1": 77, "symmetry": "Ag", "relative_intensity": null, "raman_active": true, "kinetic_energy": "Ba 80%, F 17%"}, {"frequency_cm-1": 78, "symmetry": "Bg", "relative_intensity": null, "raman_active": true, "kinetic_energy": "Ba 81%, F 19%"}, {"frequency_cm-1": 79, "symmetry": "Eg", "relative_intensity": null, "raman_active": true, "kinetic_energy": "Ba 55%, F 45%"}, {"frequency_cm-1": 79, "symmetry": "Bu", "relative_intensity": null, "raman_active": false, "kinetic_energy": "Ba 64%, F 31%"}, {"frequency_cm-1": 80, "symmetry": "Eu (⊥ c)", "relative_intensity": 4, "raman_active": false, "kinetic_energy": "Ba 73%, F 22%"}, {"frequency_cm-1": 87, "symmetry": "Ag", "relative_intensity": null, "raman_active": true, "kinetic_energy": "Ba 96%"}, {"frequency_cm-1": 89, "symmetry": "Bg", "relative_intensity": null, "raman_active": true, "kinetic_energy": "Ba 90%"}, {"frequency_cm-1": 95, "symmetry": "Bu", "relative_intensity": null, "raman_active": false, "kinetic_energy": "F 82%, Ba 17%"}, {"frequency_cm-1": 97, "symmetry": "Eu (⊥ c)", "relative_intensity": 6, "raman_active": false, "kinetic_energy": "Ba 71%, F 27%"}, {"frequency_cm-1": 98, "symmetry": "Eg", "relative_intensity": null, "raman_active": true, "kinetic_energy": "Ba 61%, F 35%"}, {"frequency_cm-1": 100, "symmetry": "Au (∥ c)", "relative_intensity": 3, "raman_active": false, "kinetic_energy": "F 52%, Ba 45%"}, {"frequency_cm-1": 103, "symmetry": "Au (∥ c)", "relative_intensity": 0, "raman_active": false, "kinetic_energy": "F 76%, Ba 21%"}, {"frequency_cm-1": 105, "symmetry": "Ag", "relative_intensity": null, "raman_active": true, "kinetic_energy": "F 72%, Ba 26%"}, {"frequency_cm-1": 110, "symmetry": "Bg", "relative_intensity": null, "raman_active": true, "kinetic_energy": "F 70%, Ba 21%"}, {"frequency_cm-1": 111, "symmetry": "Eu (⊥ c)", "relative_intensity": 20, "raman_active": false, "kinetic_energy": "F 54%, Ba 40%"}, {"frequency_cm-1": 117, "symmetry": "Ag", "relative_intensity": null, "raman_active": true, "kinetic_energy": "F 52%, Ba 40%"}, {"frequency_cm-1": 122, "symmetry": "Bu", "relative_intensity": null, "raman_active": false, "kinetic_energy": "F 52%, Ba 48%"}, {"frequency_cm-1": 124, "symmetry": "Eg", "relative_intensity": null, "raman_active": true, "kinetic_energy": "F 60%, Ba 39%"}, {"frequency_cm-1": 124, "symmetry": "Ag", "relative_intensity": null, "raman_active": true, "kinetic_energy": "F 85%"}, {"frequency_cm-1": 125, "symmetry": "Eu (⊥ c)", "relative_intensity": 18, "raman_active": false, "kinetic_energy": "Ba 49%, F 48%"}, {"frequency_cm-1": 126, "symmetry": "Bg", "relative_intensity": null, "raman_active": true, "kinetic_energy": "Ba 74%, F 22%"}, {"frequency_cm-1": 131, "symmetry": "Eu (⊥ c)", "relative_intensity": 11, "raman_active": false, "kinetic_energy": "F 53%, Ba 40%"}, {"frequency_cm-1": 132, "symmetry": "Au (∥ c)", "relative_intensity": 1, "raman_active": false, "kinetic_energy": "Ba 54%, F 43%"}, {"frequency_cm-1": 134, "symmetry": "Bg", "relative_intensity": null, "raman_active": true, "kinetic_energy": "F 73%, Ba 22%"}, {"frequency_cm-1": 136, "symmetry": "Bg", "relative_intensity": null, "raman_active": true, "kinetic_energy": "F 62%, Ba 28%"}, {"frequency_cm-1": 145, "symmetry": "Eu (⊥ c)", "relative_intensity": 7, "raman_active": false, "kinetic_energy": "Ba 54%, F 45%"}, {"frequency_cm-1": 145, "symmetry": "Ag", "relative_intensity": null, "raman_active": true, "kinetic_energy": "F 83%, Ba 16%"}, {"frequency_cm-1": 149, "symmetry": "Eg", "relative_intensity": null, "raman_active": true, "kinetic_energy": "F 78%, Ba 16%"}, {"frequency_cm-1": 149, "symmetry": "Au (∥ c)", "relative_intensity": 4, "raman_active": false, "kinetic_energy": "F 81%"}, {"frequency_cm-1": 150, "symmetry": "Bu", "relative_intensity": null, "raman_active": false, "kinetic_energy": "F 70%, Ba 29%"}, {"frequency_cm-1": 151, "symmetry": "Eu (⊥ c)", "relative_intensity": 3, "raman_active": false, "kinetic_energy": "F 74%, Al 18%"}, {"frequency_cm-1": 154, "symmetry": "Au (∥ c)", "relative_intensity": 31, "raman_active": false, "kinetic_energy": "F 75%, Ba 23%"}, {"frequency_cm-1": 154, "symmetry": "Ag", "relative_intensity": null, "raman_active": true, "kinetic_energy": "Ba 49%, F 49%"}, {"frequency_cm-1": 156, "symmetry": "Eg", "relative_intensity": null, "raman_active": true, "kinetic_energy": "F 80%"}, {"frequency_cm-1": 166, "symmetry": "Au (∥ c)", "relative_intensity": 0, "raman_active": false, "kinetic_energy": "F 71%, Ba 23%"}, {"frequency_cm-1": 167, "symmetry": "Bg", "relative_intensity": null, "raman_active": true, "kinetic_energy": "Ba 82%, F 18%"}, {"frequency_cm-1": 167, "symmetry": "Eg", "relative_intensity": null, "raman_active": true, "kinetic_energy": "F 85%"}, {"frequency_cm-1": 181, "symmetry": "Bu", "relative_intensity": null, "raman_active": false, "kinetic_energy": "F 90%"}, {"frequency_cm-1": 189, "symmetry": "Bg", "relative_intensity": null, "raman_active": true, "kinetic_energy": "F 91%"}, {"frequency_cm-1": 192, "symmetry": "Eu (⊥ c)", "relative_intensity": 8, "raman_active": false, "kinetic_energy": "F 93%"}, {"frequency_cm-1": 202, "symmetry": "Ag", "relative_intensity": null, "raman_active": true, "kinetic_energy": "F 90%"}, {"frequency_cm-1": 202, "symmetry": "Eg", "relative_intensity": null, "raman_active": true, "kinetic_energy": "F 96%"}, {"frequency_cm-1": 204, "symmetry": "Bu", "relative_intensity": null, "raman_active": false, "kinetic_energy": "F 100%"}, {"frequency_cm-1": 206, "symmetry": "Au (∥ c)", "relative_intensity": 3, "raman_active": false, "kinetic_energy": "F 97%"}, {"frequency_cm-1": 208, "symmetry": "Bu", "relative_intensity": null, "raman_active": false, "kinetic_energy": "F 98%"}, {"frequency_cm-1": 216, "symmetry": "Eg", "relative_intensity": null, "raman_active": true, "kinetic_energy": "F 96%"}, {"frequency_cm-1": 216, "symmetry": "Bu", "relative_intensity": null, "raman_active": false, "kinetic_energy": "F 98%"}, {"frequency_cm-1": 221, "symmetry": "Bg", "relative_intensity": null, "raman_active": true, "kinetic_energy": "F 98%"}, {"frequency_cm-1": 223, "symmetry": "Au (∥ c)", "relative_intensity": 0, "raman_active": false, "kinetic_energy": "F 97%"}, {"frequency_cm-1": 236, "symmetry": "Eu (⊥ c)", "relative_intensity": 1, "raman_active": false, "kinetic_energy": "F 99%"}, {"frequency_cm-1": 241, "symmetry": "Eg", "relative_intensity": null, "raman_active": true, "kinetic_energy": "F 97%"}, {"frequency_cm-1": 247, "symmetry": "Ag", "relative_intensity": null, "raman_active": true, "kinetic_energy": "F 86%"}, {"frequency_cm-1": 256, "symmetry": "Bg", "relative_intensity": null, "raman_active": true, "kinetic_energy": "F 97%"}, {"frequency_cm-1": 256, "symmetry": "Ag", "relative_intensity": null, "raman_active": true, "kinetic_energy": "F 97%"}, {"frequency_cm-1": 257, "symmetry": "Eu (⊥ c)", "relative_intensity": 5, "raman_active": false, "kinetic_energy": "F 97%"}, {"frequency_cm-1": 293, "symmetry": "Au (∥ c)", "relative_intensity": 0, "raman_active": false, "kinetic_energy": "F 98%"}, {"frequency_cm-1": 297, "symmetry": "Bg", "relative_intensity": null, "raman_active": true, "kinetic_energy": "F 96%"}, {"frequency_cm-1": 304, "symmetry": "Bu", "relative_intensity": null, "raman_active": false, "kinetic_energy": "F 93%"}, {"frequency_cm-1": 307, "symmetry": "Ag", "relative_intensity": null, "raman_active": true, "kinetic_energy": "F 98%"}, {"frequency_cm-1": 309, "symmetry": "Eu (⊥ c)", "relative_intensity": 3, "raman_active": false, "kinetic_energy": "F 99%"}, {"frequency_cm-1": 311, "symmetry": "Eg", "relative_intensity": null, "raman_active": true, "kinetic_energy": "F 100%"}, {"frequency_cm-1": 315, "symmetry": "Au (∥ c)", "relative_intensity": 30, "raman_active": false, "kinetic_energy": "Al 61%, F 39%"}, {"frequency_cm-1": 321, "symmetry": "Eu (⊥ c)", "relative_intensity": 7, "raman_active": false, "kinetic_energy": "F 97%"}, {"frequency_cm-1": 325, "symmetry": "Ag", "relative_intensity": null, "raman_active": true, "kinetic_energy": "F 99%"}, {"frequency_cm-1": 326, "symmetry": "Bg", "relative_intensity": null, "raman_active": true, "kinetic_energy": "F 98%"}, {"frequency_cm-1": 336, "symmetry": "Eu (⊥ c)", "relative_intensity": 7, "raman_active": false, "kinetic_energy": "F 97%"}, {"frequency_cm-1": 337, "symmetry": "Ag", "relative_intensity": null, "raman_active": true, "kinetic_energy": "F 96%"}, {"frequency_cm-1": 338, "symmetry": "Bu", "relative_intensity": null, "raman_active": false, "kinetic_energy": "F 100%"}, {"frequency_cm-1": 339, "symmetry": "Bg", "relative_intensity": null, "raman_active": true, "kinetic_energy": "F 99%"}, {"frequency_cm-1": 340, "symmetry": "Eu (⊥ c)", "relative_intensity": 1, "raman_active": false, "kinetic_energy": "F 98%"}, {"frequency_cm-1": 352, "symmetry": "Bg", "relative_intensity": null, "raman_active": true, "kinetic_energy": "F 97%"}, {"frequency_cm-1": 358, "symmetry": "Eg", "relative_intensity": null, "raman_active": true, "kinetic_energy": "F 78%, Al 22%"}, {"frequency_cm-1": 370, "symmetry": "Au (∥ c)", "relative_intensity": 7, "raman_active": false, "kinetic_energy": "F 78%, Al 22%"}, {"frequency_cm-1": 372, "symmetry": "Bu", "relative_intensity": null, "raman_active": false, "kinetic_energy": "F 95%"}, {"frequency_cm-1": 376, "symmetry": "Eg", "relative_intensity": null, "raman_active": true, "kinetic_energy": "F 85%"}, {"frequency_cm-1": 382, "symmetry": "Au (∥ c)", "relative_intensity": 0, "raman_active": false, "kinetic_energy": "F 99%", "motion": "stretches Al–F"}, {"frequency_cm-1": 383, "symmetry": "Eg", "relative_intensity": null, "raman_active": true, "kinetic_energy": "F 95%"}, {"frequency_cm-1": 387, "symmetry": "Bu", "relative_intensity": null, "raman_active": false, "kinetic_energy": "F 90%"}, {"frequency_cm-1": 392, "symmetry": "Eu (⊥ c)", "relative_intensity": 10, "raman_active": false, "kinetic_energy": "F 74%, Al 25%"}, {"frequency_cm-1": 395, "symmetry": "Bg", "relative_intensity": null, "raman_active": true, "kinetic_energy": "F 83%, Al 16%"}, {"frequency_cm-1": 396, "symmetry": "Ag", "relative_intensity": null, "raman_active": true, "kinetic_energy": "F 79%, Al 20%"}, {"frequency_cm-1": 401, "symmetry": "Eu (⊥ c)", "relative_intensity": 7, "raman_active": false, "kinetic_energy": "F 82%, Al 17%"}, {"frequency_cm-1": 412, "symmetry": "Bg", "relative_intensity": null, "raman_active": true, "kinetic_energy": "F 82%, Al 18%"}, {"frequency_cm-1": 414, "symmetry": "Eu (⊥ c)", "relative_intensity": 8, "raman_active": false, "kinetic_energy": "F 83%, Al 17%"}, {"frequency_cm-1": 421, "symmetry": "Au (∥ c)", "relative_intensity": 0, "raman_active": false, "kinetic_energy": "F 98%", "motion": "stretches Al–F"}, {"frequency_cm-1": 424, "symmetry": "Bu", "relative_intensity": null, "raman_active": false, "kinetic_energy": "F 100%", "motion": "stretches Al–F"}, {"frequency_cm-1": 425, "symmetry": "Bg", "relative_intensity": null, "raman_active": true, "kinetic_energy": "F 93%"}, {"frequency_cm-1": 426, "symmetry": "Ag", "relative_intensity": null, "raman_active": true, "kinetic_energy": "F 77%, Al 22%"}, {"frequency_cm-1": 435, "symmetry": "Ag", "relative_intensity": null, "raman_active": true, "kinetic_energy": "F 95%"}, {"frequency_cm-1": 440, "symmetry": "Bg", "relative_intensity": null, "raman_active": true, "kinetic_energy": "F 98%", "motion": "stretches Al–F"}, {"frequency_cm-1": 444, "symmetry": "Eu (⊥ c)", "relative_intensity": 0, "raman_active": false, "kinetic_energy": "F 97%"}, {"frequency_cm-1": 528, "symmetry": "Ag", "relative_intensity": null, "raman_active": true, "kinetic_energy": "Al 74%, F 25%", "motion": "stretches Al–F"}, {"frequency_cm-1": 536, "symmetry": "Au (∥ c)", "relative_intensity": 0, "raman_active": false, "kinetic_energy": "F 86%", "motion": "stretches Al–F"}, {"frequency_cm-1": 541, "symmetry": "Au (∥ c)", "relative_intensity": 72, "raman_active": false, "kinetic_energy": "Al 55%, F 45%", "motion": "stretches Al–F"}, {"frequency_cm-1": 544, "symmetry": "Ag", "relative_intensity": null, "raman_active": true, "kinetic_energy": "F 85%, Al 15%", "motion": "stretches Al–F"}, {"frequency_cm-1": 550, "symmetry": "Bu", "relative_intensity": null, "raman_active": false, "kinetic_energy": "Al 60%, F 40%", "motion": "stretches Al–F"}, {"frequency_cm-1": 551, "symmetry": "Eg", "relative_intensity": null, "raman_active": true, "kinetic_energy": "Al 61%, F 39%", "motion": "stretches Al–F"}, {"frequency_cm-1": 553, "symmetry": "Ag", "relative_intensity": null, "raman_active": true, "kinetic_energy": "F 84%, Al 16%", "motion": "stretches Al–F"}, {"frequency_cm-1": 555, "symmetry": "Eu (⊥ c)", "relative_intensity": 15, "raman_active": false, "kinetic_energy": "F 94%", "motion": "stretches Al–F"}, {"frequency_cm-1": 556, "symmetry": "Bg", "relative_intensity": null, "raman_active": true, "kinetic_energy": "F 92%", "motion": "stretches Al–F"}, {"frequency_cm-1": 574, "symmetry": "Ag", "relative_intensity": null, "raman_active": true, "kinetic_energy": "F 61%, Al 39%", "motion": "stretches Al–F"}, {"frequency_cm-1": 580, "symmetry": "Eu (⊥ c)", "relative_intensity": 100, "raman_active": false, "kinetic_energy": "Al 54%, F 45%", "motion": "stretches Al–F"}, {"frequency_cm-1": 590, "symmetry": "Bg", "relative_intensity": null, "raman_active": true, "kinetic_energy": "Al 51%, F 49%", "motion": "stretches Al–F"}, {"frequency_cm-1": 596, "symmetry": "Au (∥ c)", "relative_intensity": 1, "raman_active": false, "kinetic_energy": "F 99%", "motion": "stretches Al–F"}, {"frequency_cm-1": 627, "symmetry": "Eu (⊥ c)", "relative_intensity": 33, "raman_active": false, "kinetic_energy": "Al 57%, F 42%", "motion": "stretches Al–F"}, {"frequency_cm-1": 636, "symmetry": "Bg", "relative_intensity": null, "raman_active": true, "kinetic_energy": "Al 59%, F 40%", "motion": "stretches Al–F"}, {"frequency_cm-1": 638, "symmetry": "Eg", "relative_intensity": null, "raman_active": true, "kinetic_energy": "Al 59%, F 41%", "motion": "stretches Al–F"}, {"frequency_cm-1": 647, "symmetry": "Ag", "relative_intensity": null, "raman_active": true, "kinetic_energy": "Al 57%, F 42%", "motion": "stretches Al–F"}, {"frequency_cm-1": 675, "symmetry": "Eu (⊥ c)", "relative_intensity": 26, "raman_active": false, "kinetic_energy": "Al 60%, F 39%", "motion": "stretches Al–F"}]}}, "structure": {"cell": {"a": 14.568, "c": 7.481}, "sites": [["Ba", "4d", 0, 0.5, 0.25], ["Ba", "8h", 0.0542, 0.2138, 0], ["Ba", "8h", 0.26, 0.4136, 0], ["Al", "4e", 0, 0, 0.2533], ["Al", "8h", 0.1775, 0.6579, 0], ["F", "2a", 0, 0, 0], ["F", "2b", 0, 0, 0.5], ["F", "8h", 0.0754, 0.3833, 0], ["F", "8h", 0.1232, 0.5471, 0], ["F", "8h", 0.233, 0.2339, 0], ["F", "16i", 0.0497, 0.8884, 0.2413], ["F", "16i", 0.0949, 0.6956, 0.1688], ["F", "16i", 0.114, 0.2432, 0.3338]], "relaxed_in": "r²SCAN", "starting_structure": "a calculated one from the Materials Project"}, "ground_state": {"method": "r²SCAN", "program": "dft", "energy_above_hull_meV_per_atom": 13, "magnetic_order": "none"}, "notes_on_the_results": {"notes": ["No line or strength counts as a value, since the structure is unstable.", "The Born charges, as means over directions and each element's atoms, are 2.63 for Ba, 2.95 for Al and −1.16 for F. A line's dipole needn't follow from the mean Born charges, since their principal values run from −1.73 to −0.71 for F."]}, "run_times": {"this_property": ["r²SCAN DFPT Γ-point phonons, permittivity and Born charges with their ground state (54 atoms, 3×3×3 k-mesh, further k-points of its own for the field's response): 3.6 min on 16 vCPUs (AMD EPYC)."]}}